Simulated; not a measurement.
{"formula": "CaPr2B10O19", "space_group": "C2", "property": "relaxed structure and formation energy", "method": {"name": "r²SCAN", "program": "our DFT code", "known_error": "On compounds of trivalent lanthanides with 4f in the core in our tests, it missed measured volumes by 1.5% and five formation enthalpies by 0.1 eV per atom on average. Its competing phases and elements may have used any of our builds. Put on one zero, their energies agreed within 0.13 meV per atom in nine of ten, but about one magnetic run in fifty ended in another state."}, "notes": ["A learned potential took the relaxation's first steps, and DFT finished it. No distortion of lower symmetry was looked for, except any that an order of spins or orbitals brings, so the crystal may be unstable against one.", "The hull is built from a list of measured and predicted phases of these elements, in the same method. Most of those were relaxed by a learned potential and then loosely by DFT, which in a few left the potential's cell as it was.", "A label such as B1 counts that element's sites, in the structure's order.", "Our list of phases has no other structure of this formula, so none was compared.", "Pr is calculated as trivalent, with its 4f electrons held in the core, so their moment and levels are left out. Its PAW file is pslibrary's, regenerated with an added f projector that was set by agreement with VASP.", "Holding 4f in the core leaves false steps in formation energy from one lanthanide to the next. In our tests against measurement, and relative to La₂O₃, the sesquioxides in plain r²SCAN are bound too weakly by 0.4 eV for each Pr, 0.25 for Nd and 0.1 for Sm, and too strongly by up to 0.1 for Tb to Er and 0.2 for Tm. Gd's and Lu's, with 4f in the valence, are 0.15 and 0.2 too weak on that scale. The steps are smaller in alloys. The energy above the hull mostly cancels these steps. A frozen 4f shell overstates the lanthanides' contraction. In our r²SCAN tests against measured cells, insulators' volumes were typically 2% too large with Pr or Nd and 1 to 2% too small with Dy to Tm, against 0.5% too large with Y, La or Lu. Pr's filled 4f level can really lie above the anions' bands, and narrow the gap greatly. Pr₂O₃'s measured optical gap is 3.9 eV (quoted by Boust et al., arXiv:2110.00400), while in our test HSE06 gave 5.3 with Pr's 4f shell frozen.", "The gap in r²SCAN is usually too narrow, unless a real 4f level lies inside it."], "structure": {"cell": {"a": 10.972, "b": 6.545, "c": 9.095, "beta": 91.59}, "sites": [["Ca", "2a", 0, -0.006, 0], ["Pr", "4c", 0.1602, 0.1762, 0.6412], ["B", "4c", 0.0404, 0.5019, 0.3406], ["B", "4c", 0.0688, 0.8711, 0.3744], ["B", "4c", 0.1132, 0.7394, 0.7706], ["B", "4c", 0.1748, 0.192, 0.2938], ["B", "4c", 0.2323, 0.2004, 0.0291], ["O", "2b", 0, 0.9447, 0.5], ["O", "4c", 0.0136, 0.8883, 0.754], ["O", "4c", 0.0713, 0.532, 0.7214], ["O", "4c", 0.0725, 0.3019, 0.3706], ["O", "4c", 0.1138, 0.6568, 0.3881], ["O", "4c", 0.1455, 0.179, 0.1379], ["O", "4c", 0.1476, 0.7329, 0.9272], ["O", "4c", 0.1806, 0.9914, 0.3663], ["O", "4c", 0.1922, 0.1798, 0.8898], ["O", "4c", 0.2141, 0.8062, 0.6802]], "relaxed_in": "r²SCAN", "before_relaxation": {"source": "a calculated one from the Open Quantum Materials Database", "space_group": "C2", "cell": {"a": 10.913, "b": 6.514, "c": 9.023, "beta": 91.2}, "sites": [["Ca", "2a", 0, 0, 0], ["Pr", "4c", 0.1598, 0.1766, 0.6393], ["B", "4c", 0.0407, 0.5002, 0.3404], ["B", "4c", 0.0704, 0.8701, 0.3738], ["B", "4c", 0.1115, 0.7392, 0.7731], ["B", "4c", 0.1757, 0.1926, 0.294], ["B", "4c", 0.2328, 0.2024, 0.0264], ["O", "2b", 0, 0.9451, 0.5], ["O", "4c", 0.0109, 0.8878, 0.7564], ["O", "4c", 0.0705, 0.5293, 0.7249], ["O", "4c", 0.0724, 0.2992, 0.3731], ["O", "4c", 0.1149, 0.6549, 0.3899], ["O", "4c", 0.1452, 0.1837, 0.137], ["O", "4c", 0.1456, 0.7332, 0.9315], ["O", "4c", 0.1836, 0.9898, 0.3661], ["O", "4c", 0.1915, 0.1803, 0.8867], ["O", "4c", 0.2126, 0.808, 0.6802]]}}, "values": {"formation_energy_eV_per_atom": -2.907, "energy_above_hull_meV_per_atom": 0, "band_gap_eV": 6.41, "gap_is_direct": true, "least_direct_gap_eV": 6.41, "density_g_per_cm3": 3.73, "volume_Å3_per_atom": 10.2, "magnetic_order_without_4f_moments": "none", "dimensions_of_bonding": 3, "is_polar": true, "nearest_neighbours_Å": {"B–O": 1.34, "Pr–O": 2.28, "Ca–O": 2.34}, "neighbours": {"Ca": "8 O at 2.34 to 2.66 Å", "Pr": "10 O at 2.28 to 2.79 Å [1 more O at 3.38 Å]", "B1 and B5": "3 O at 1.34 to 1.40 Å", "B2, B3 and B4": "4 O at 1.44 to 1.52 Å", "O1, O4 and O8": "2 B at 1.38 to 1.52 Å (119 to 142° apart) and 2 Pr at 2.63 to 2.79 Å", "O2": "2 B at 1.46 and 1.47 Å (118° apart), 1 Ca at 2.35 Å and 1 Pr at 2.70 Å", "O3, O5 and O10": "2 B at 1.35 to 1.50 Å (114 to 122° apart) and 1 Pr at 2.50 to 2.64 Å", "O6 and O7": "2 B at 1.38 to 1.46 Å (120 to 123° apart) and 1 Ca at 2.34 to 2.46 Å", "O9": "1 B at 1.34 Å, 1 Pr at 2.28 Å and 1 Ca at 2.66 Å"}, "shortest_distances_of_other_pairs_Å": {"Ca–B": 2.89, "Pr–B": 3.07, "Ca–Pr": 3.93}, "lowest_mixture_of_other_formulas": [{"formula": "PrB3O6", "space_group": "C2/c", "share_of_atoms": 0.469, "formation_energy_eV_per_atom": -2.95, "structure_is_from": "the Materials Project"}, {"formula": "Ca2B6O11", "space_group": "P2_1/c", "share_of_atoms": 0.297, "formation_energy_eV_per_atom": -2.857, "structure_is_from": "the Materials Project"}, {"formula": "PrB5O9", "space_group": "P2_1/c", "share_of_atoms": 0.234, "formation_energy_eV_per_atom": -2.836, "structure_is_by_analogy": true}], "energy_above_that_mixture_meV_per_atom": -12}, "notes_on_the_results": {"notes": ["Through its 8 O, Ca shares edges with 2 Pr and 4 B, and corners with 6 B. Through its 10 O, Pr shares a face with 1 Pr, edges with 1 Ca and 6 B, and corners with 2 Pr and 7 B. Through its 3 to 4 O, each B shares edges with 0 to 1 Ca and 0 to 3 Pr, and corners with 0 to 1 Ca, 0 to 3 Pr and 2 to 4 B (B–O–B 114 to 142°).", "The formation energy is relative to fcc Ca, double hcp Pr, α-rhombohedral B and O₂ molecules.", "The relaxed crystal is itself among the listed phases, one from OQMD.", "No moments survive from a start with parallel spins.", "The band gap is direct, at Γ. The conduction bands are as low at the zone-boundary point k = (0, 0, 0.5), to within 0.01 eV. Here k is in the reciprocal axes of the conventional cell."]}, "run_times": {"relaxation_and_ground_state": ["The learned potential PET-OMat, first guess at the structure, which DFT may not use (32 atoms): 20 s on 4 vCPUs (Intel Xeon).", "Our DFT code, r²SCAN single point, 2 runs (32 atoms): 20 s (36 k-points, spin-polarised) and 21 s (120 k-points) on 16 vCPUs (Intel Xeon).", "Our DFT code, r²SCAN relaxation (32 atoms, 36 k-points, 6 steps): 21 s on 16 vCPUs (Intel Xeon).", "Our DFT code, r²SCAN single point with band energies, 2 runs (32 atoms, 36 k-points): 18 s (bands at 30 k-points) and 25 s (bands at 73 k-points) on 16 vCPUs (Intel Xeon).", "Together these used 29 vCPU-minutes."]}}